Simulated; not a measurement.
{"formula": "YCuSe2", "space_group": "P3m1", "property": "elastic stiffness", "method": {"name": "r²SCAN, from the stresses under strains of about 1% with the atoms relaxed, at 0 K", "program": "dft", "known_error": "In our tests of r²SCAN on semiconductors and insulators without moments, the bulk modulus was typically 6% from the measured one (167 crystals), and the shear modulus 4%, mostly too high (57)."}, "notes": ["The constants are the independent ones, in Voigt's notation, with x along a and y in the plane of a and b.", "The first three moduli are a polycrystal's, as Hill's means of Reuss's and Voigt's bounds, and they give the sound speeds and the Debye temperature. The hydrostatic bulk modulus is a single crystal's, in the limit of zero pressure. The minimum conductivity is Cahill's estimate of what vibrations alone would carry in the same solid fully disordered, at high temperature, and isn't the crystal's.", "An elastically stable crystal can still have unstable vibrations.", "The remaining notes are on the crystal's structure and ground state.", "r²SCAN puts Cu's and Ag's filled d levels too high, so such a compound's gap is typically 0.6 to 1.1 eV too narrow, and can close."], "caution": "The crystal's structure or ground state is in some doubt; see the notes after the results.", "structure": {"cell": {"a": 4.08, "c": 6.404}, "sites": [["Y", "1a", 0, 0, 0], ["Cu", "1b", "1/3", "2/3", 0.3844], ["Se", "1b", "1/3", "2/3", 0.7628], ["Se", "1c", "2/3", "1/3", 0.2737]], "relaxed_in": "r²SCAN", "starting_structure": "a calculated one from the Materials Project"}, "values": {"bulk_modulus_GPa": 67.8, "shear_modulus_GPa": 31.0, "young_modulus_GPa": 80.7, "poisson_ratio": 0.3, "elastically_stable": true, "elastic_constants_GPa": {"C11": 122, "C12": 43.4, "C13": 40.3, "C33": 119, "C44": 23.1, "C14": 7.9}, "density_g_per_cm3": 5.58, "hydrostatic_bulk_modulus_GPa": 67.8, "bulk_modulus_bounds_GPa": [67.8, 67.8], "shear_modulus_bounds_GPa": [29.0, 33.0], "universal_anisotropy_index": 0.68, "bulk_over_shear_modulus": 2.19, "young_moduli_along_x_y_z_GPa": [95.5, 95.5, 99.2], "linear_compressibilities_along_x_y_z_per_TPa": [4.79, 4.79, 5.16], "longitudinal_sound_speed_km_per_s": 4.42, "transverse_sound_speed_km_per_s": 2.36, "mean_sound_speed_km_per_s": 2.63, "debye_temperature_K": 275, "minimum_lattice_thermal_conductivity_W_per_m_K": 0.63}, "measured": ["Measured on CuYSe2 (trigonal, P-3): density 5.57 g/cm³ (X-ray)."], "ground_state": {"method": "r²SCAN", "program": "dft", "energy_above_hull_meV_per_atom": 12, "magnetic_order": "none"}, "notes_on_the_results": {"notes": ["The remaining notes are on the crystal's structure and ground state.", "Another structure of this formula, one built by analogy with a form of CuScSe₂, in space group C2/m, lies 9 meV per atom below the crystal."]}, "run_times": {"this_property": ["r²SCAN relaxation in a fixed cell for the elastic constants, 5 runs (4 atoms, 240 k-points): from 9 s (3 steps) to 28 s (4 steps) on 4 vCPUs, summing to 1.9 min."]}}